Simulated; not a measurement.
{"formula": "SrSnWO6", "space_group": "P-31c", "property": "orbital make-up of the electronic states", "method": {"name": "r²SCAN, with Löwdin's projections of the states", "program": "our DFT code", "known_error": "In our tests on 61 crystals, our DFT code and VASP agreed within 0.05 eV on a centre and 1 point on a share nine times in ten, but another choice of orbitals often changes a share by 10 to 60% of itself, and typically moves a centre by 0.1 eV, or by 0.3 for an early metal's d and 0.7 for a metal's p."}, "notes": ["Our DFT code projects the states on free atoms' orbitals, made orthogonal by Löwdin's method, and our own script averages over energy, so counts and shares are approximate.", "A shell's centre is the mean energy of the middle 80% of its filled states, over all its element's atoms, and its marks are the means around their 10% and 90% points. Its count includes its share of the bonds, so a formally empty shell has one too.", "What a shell has below the lowest energy that is counted, as in the 2s bands of N, O and F, is left out, so its count can be short.", "Energies are from the valence-band top, and states are counted down to −12 eV, or −17 for Sn 5s. A shell may have gaps between its marks, so its centre is a mean and needn't be a level. Weight in a distant band can pull a mark far out, and the centre too.", "The shares of the highest filled and the lowest empty state are means over any states that are degenerate with them. Those within 0.3 eV can differ, since a flatter band nearby can outweigh that state.", "The rest of the states lies in shells that aren't named, such as most elements' outer s, or in no orbital, as between the atoms. Most metals' empty p shells aren't projected on, so their neighbours' counts and shares take in part of that weight.", "The empty d shell of Sr is projected on for the shares, and not for the counts.", "The d shell of Sr is wide enough to take in part of the neighbours' states, so its weight in the filled states can be too high.", "These states are calculated without spin–orbit coupling, which would split Sn 5p and W 5d.", "The remaining notes are on the crystal's structure and ground state.", "In a wide-gap oxide of Ti, V, Nb, Ta, Mo or W, the gap in r²SCAN is typically 0 to 15% below the measured edge of absorption, by our tests."], "structure": {"cell": {"a": 5.341, "c": 10.559}, "sites": [["Sr", "2b", 0, 0, 0], ["Sn", "2c", "1/3", "2/3", 0.25], ["W", "2d", "2/3", "1/3", 0.25], ["O", "12i", 0.0185, 0.3915, 0.6463]], "relaxed_in": "r²SCAN", "starting_structure": "a calculated one from the Alexandria database"}, "values": {"filled_shells": {"Sn 5s": {"electrons_per_atom": 0.6, "centre_eV": -5.7, "lower_mark_eV": -6.2, "upper_mark_eV": -2.4}, "Sn 5p": {"electrons_per_atom": 0.8, "centre_eV": -3.54, "lower_mark_eV": -4.6, "upper_mark_eV": -1.3}, "W 5d": {"electrons_per_atom": 3.0, "centre_eV": -3.81, "lower_mark_eV": -5.0, "upper_mark_eV": -1.9}, "O 2p": {"electrons_per_atom": 5.0, "centre_eV": -1.84, "lower_mark_eV": -4.5, "upper_mark_eV": -0.2}}, "shares_within_0.3_eV_of_the_valence_band_top_percent": {"O 2p": 97, "Sr 4d": 1, "the rest": 2}, "shares_within_0.3_eV_of_the_conduction_band_bottom_percent": {"W 5d": 55, "O 2p": 19, "Sn 5s": 16, "Sr 4d": 3, "the rest": 7}, "shares_of_the_highest_filled_state_percent": {"O 2p": 97, "the rest": 2}, "shares_of_the_lowest_empty_state_percent": {"W 5d": 57, "Sn 5s": 17, "O 2p": 13, "Sr 4d": 6, "the rest": 8}}, "ground_state": {"method": "r²SCAN", "program": "our DFT code", "energy_above_hull_meV_per_atom": 128, "magnetic_order": "none"}, "run_times": {"this_property": ["Our DFT code, r²SCAN single point with density of states, 2 runs (18 atoms, 108 k-points, 864-point k-mesh for the density of states): 18 to 19 s each on 16 vCPUs (AMD EPYC).", "Of these, the runs added for the analysis of the shells (methods run: r²SCAN) used 4.8 vCPU-minutes.", "Of these, the runs added for the analysis of the band edges (methods run: r²SCAN) used 5.1 vCPU-minutes.", "A calculation may also rest on runs that weren't added for it."]}}